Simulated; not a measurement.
{"formula": "C2H9N4O5P", "space_group": "P-1", "property": "electric field gradients and quadrupole couplings", "method": {"name": "r²SCAN+rVV10", "program": "dft", "known_error": "In our tests on 74 crystals, 83 quadrupole couplings of various elements lay typically 10% from the measured ones, and within 25% four times in five, though small ones can be far off."}, "notes": ["The gradients are for atoms at rest. Vzz is the tensor's principal value of largest size. A coupling is the size of eQVzz/h, for the isotope's tabulated quadrupole moment Q (Stone, IAEA, INDC(NDS)-0833, 2021). A site's number counts its element's sites in the structure's order.", "Our tests had no ²H, and no ¹⁴N in a molecule. Where water or a CH₃, NH₃ or NH₄ group turns, a measured coupling is an average, and can be far smaller.", "The remaining notes are on the crystal's structure and ground state.", "In a crystal of molecules, the gap in r²SCAN+rVV10 was typically 35 to 45% narrower than by G₀W₀ in our tests."], "caution": "Some of these results are doubtful; see the notes after them.", "structure": {"cell": {"a": 6.591, "b": 8.212, "c": 8.34, "alpha": 61.78, "beta": 75.69, "gamma": 82.38}, "sites": [["C", "2i", 0.0708, 0.0831, 0.2791], ["C", "2i", 0.1643, 0.0807, 0.779], ["H", "2i", 0.0612, 0.6998, 0.6653], ["H", "2i", 0.0726, 0.3258, 0.7746], ["H", "2i", 0.1205, 0.7993, 0.2331], ["H", "2i", 0.2067, 0.2556, 0.3283], ["H", "2i", 0.2384, 0.8443, 0.7561], ["H", "2i", 0.3129, 0.5007, 0.4811], ["H", "2i", 0.3851, 0.1691, 0.8501], ["H", "2i", 0.4761, 1.0052, 0.7733], ["H", "2i", 0.5165, 0.6681, 0.9675], ["P", "2i", 0.4537, 0.5326, 0.744], ["O", "2i", 0.2255, 0.9836, 0.2667], ["O", "2i", 0.2848, 0.5405, 0.6466], ["O", "2i", 0.3213, 0.4663, 0.3775], ["O", "2i", 0.4453, 0.6863, 0.7973], ["O", "2i", 0.4328, 0.3392, 0.9241], ["N", "2i", 0.0211, 0.2067, 0.791], ["N", "2i", 0.0701, 0.2248, 0.3155], ["N", "2i", 0.1217, 0.944, 0.7455], ["N", "2i", 0.3544, 0.0832, 0.8028]], "relaxed_in": "r²SCAN+rVV10", "starting_structure": "a calculated one from the Materials Project"}, "values": {"sites": {"C1": {"Vzz_1e21_V_per_m2": 2.47, "asymmetry": 0.77}, "C2": {"Vzz_1e21_V_per_m2": 2.65, "asymmetry": 0.37}, "H1": {"Vzz_1e21_V_per_m2": 3.06, "asymmetry": 0.21, "isotope": "2H", "quadrupole_coupling_size_MHz": 0.212, "highest_NQR_line_MHz": 0.17}, "H2": {"Vzz_1e21_V_per_m2": 3.36, "asymmetry": 0.18, "isotope": "2H", "quadrupole_coupling_size_MHz": 0.232, "highest_NQR_line_MHz": 0.185}, "H3": {"Vzz_1e21_V_per_m2": 3.34, "asymmetry": 0.15, "isotope": "2H", "quadrupole_coupling_size_MHz": 0.231, "highest_NQR_line_MHz": 0.182}, "H4": {"Vzz_1e21_V_per_m2": 3.58, "asymmetry": 0.14, "isotope": "2H", "quadrupole_coupling_size_MHz": 0.247, "highest_NQR_line_MHz": 0.194}, "H5": {"Vzz_1e21_V_per_m2": 2.55, "asymmetry": 0.29, "isotope": "2H", "quadrupole_coupling_size_MHz": 0.176, "highest_NQR_line_MHz": 0.145}, "H6": {"Vzz_1e21_V_per_m2": 2.28, "asymmetry": 0.15, "isotope": "2H", "quadrupole_coupling_size_MHz": 0.157, "highest_NQR_line_MHz": 0.124}, "H7": {"Vzz_1e21_V_per_m2": 3.18, "asymmetry": 0.19, "isotope": "2H", "quadrupole_coupling_size_MHz": 0.22, "highest_NQR_line_MHz": 0.175}, "H8": {"Vzz_1e21_V_per_m2": 3.32, "asymmetry": 0.16, "isotope": "2H", "quadrupole_coupling_size_MHz": 0.229, "highest_NQR_line_MHz": 0.181}, "H9": {"Vzz_1e21_V_per_m2": 2.33, "asymmetry": 0.15, "isotope": "2H", "quadrupole_coupling_size_MHz": 0.161, "highest_NQR_line_MHz": 0.126}, "P": {"Vzz_1e21_V_per_m2": -3.53, "asymmetry": 0.58}, "O1": {"Vzz_1e21_V_per_m2": -12.6, "asymmetry": 0.73, "isotope": "17O", "quadrupole_coupling_size_MHz": 7.79, "highest_NQR_line_MHz": 2.15}, "O2": {"Vzz_1e21_V_per_m2": 8.25, "asymmetry": 0.29, "isotope": "17O", "quadrupole_coupling_size_MHz": 5.11, "highest_NQR_line_MHz": 1.51}, "O3": {"Vzz_1e21_V_per_m2": 11.3, "asymmetry": 0.77, "isotope": "17O", "quadrupole_coupling_size_MHz": 6.99, "highest_NQR_line_MHz": 1.92}, "O4": {"Vzz_1e21_V_per_m2": 8.22, "asymmetry": 0.36, "isotope": "17O", "quadrupole_coupling_size_MHz": 5.09, "highest_NQR_line_MHz": 1.49}, "O5": {"Vzz_1e21_V_per_m2": 11.2, "asymmetry": 0.85, "isotope": "17O", "quadrupole_coupling_size_MHz": 6.94, "highest_NQR_line_MHz": 1.88}, "N1": {"Vzz_1e21_V_per_m2": -7.33, "asymmetry": 0.47, "Vzz_axis": "at 82° to the line to its nearest atom, an H", "isotope": "14N", "quadrupole_coupling_size_MHz": 3.62, "highest_NQR_line_MHz": 3.14}, "N2": {"Vzz_1e21_V_per_m2": -7.37, "asymmetry": 0.34, "Vzz_axis": "at 90° to the line to its nearest atom, an H", "isotope": "14N", "quadrupole_coupling_size_MHz": 3.64, "highest_NQR_line_MHz": 3.05}, "N3": {"Vzz_1e21_V_per_m2": -7.74, "asymmetry": 0.5, "Vzz_axis": "at 87° to the line to its nearest atom, an H", "isotope": "14N", "quadrupole_coupling_size_MHz": 3.82, "highest_NQR_line_MHz": 3.35}, "N4": {"Vzz_1e21_V_per_m2": -7.23, "asymmetry": 0.45, "Vzz_axis": "at 88° to the line to its nearest atom, an H", "isotope": "14N", "quadrupole_coupling_size_MHz": 3.58, "highest_NQR_line_MHz": 3.08}}}, "ground_state": {"method": "r²SCAN+rVV10", "program": "dft", "energy_above_hull_meV_per_atom": 25, "magnetic_order": "none"}, "notes_on_the_results": {"notes": ["By Löwdin's projections, N1's p orbital along the axis of Vzz holds 1.65 electrons, and the two across it 1.29 each on average; N2's p orbital along the axis of Vzz holds 1.66 electrons, and the two across it 1.29 each on average; N3's p orbital along the axis of Vzz holds 1.61 electrons, and the two across it 1.25 each on average. These counts move charge from anions to cations, so they compare only between sites with like neighbours, and to about 0.03 electron. In our tests such counts followed large changes of a gradient, but not always those of about 10%.", "Where the asymmetry is near 1, Vzz's sign and axis say little."]}, "run_times": {"this_property": ["r²SCAN+rVV10 single point with electric field gradients (42 atoms, 120 k-points): 19 s on 16 vCPUs (AMD EPYC).", "r²SCAN+rVV10 single point (42 atoms, 120 k-points): 19 s on 16 vCPUs (AMD EPYC).", "Together these used 10 vCPU-minutes."]}}